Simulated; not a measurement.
{"formula": "Ba3Ho2P4S16", "space_group": "Pbcn", "property": "relaxed structure and ground state", "method": {"name": "revPBE", "program": "our DFT code", "in_general": "The crystal is relaxed with density functional theory in our DFT code, a plane-wave PAW code, using revPBE, a GGA functional, with spin. DFT starts from a learned potential's guess (PET-MAD or PET-OMat) where that lies near the starting structure, and from the starting structure too where the guess goes far. A few collinear magnetic orders are tried wherever a moment survives, and the relaxation keeps the starting symmetry unless such an order lowers it. All this is at 0 K, for perfectly ordered crystals, without zero-point energy, spin–orbit coupling, a Hubbard U or long-range dispersion forces.", "caveats": ["Holding 4f in the core can leave false steps in formation energy against La and Lu, which keep it in the valence. We haven't measured them in revPBE. A frozen 4f shell overstates the lanthanides' contraction. In our r²SCAN tests against measured cells, insulators' volumes were typically 2% too large with Pr or Nd and 1 to 2% too small with Dy to Tm, against 0.5% too large with Y, La or Lu.", "Our PAW files hold the 4f electrons of Ho in the core, as those of a trivalent ion, so its 4f moments and levels are left out unless a method treats that shell by name."]}, "notes": ["Ho is calculated as trivalent, with its 4f electrons held in the core, so their moment and levels are left out. Its PAW file is pslibrary's, regenerated by Quantum ESPRESSO 7.5's atomic code with an added f projector that was set by agreement with VASP.", "Holding 4f in the core can leave false steps in formation energy against La and Lu, which keep it in the valence. We haven't measured them in revPBE. A frozen 4f shell overstates the lanthanides' contraction. In our r²SCAN tests against measured cells, insulators' volumes were typically 2% too large with Pr or Nd and 1 to 2% too small with Dy to Tm, against 0.5% too large with Y, La or Lu."], "values": {"volume_Å3_per_atom": 27.19, "density_g_per_cm3": 3.37, "formation_energy_eV_per_atom": -1.134, "band_gap_eV": 2.49, "least_direct_gap_eV": 2.49, "magnetic_order_without_4f_moments": "none"}, "structure": {"cell": {"a": 19.798, "b": 10.594, "c": 12.962}, "sites": [["Ba", "4c", 0, 0.1095, 0.25], ["Ba", "8d", 0.2259, 0.2056, 0.5938], ["Ho", "8d", 0.0722, 0.3748, 0.8864], ["P", "8d", 0.1009, 0.4954, 0.1401], ["P", "8d", 0.1311, 0.0706, 0.9479], ["S", "8d", 0.0172, 0.3889, 0.098], ["S", "8d", 0.0333, 0.1256, 0.9141], ["S", "8d", 0.0672, 0.3234, 0.6703], ["S", "8d", 0.1491, 0.0734, 0.1059], ["S", "8d", 0.149, 0.1038, 0.3883], ["S", "8d", 0.1491, 0.436, 0.2684], ["S", "8d", 0.1639, 0.4952, 0.5145], ["S", "8d", 0.1887, 0.216, 0.8823]], "relaxed_in": "revPBE", "starting_structure": "a measured one from the Crystallography Open Database", "before_relaxation": {"space_group": "Pbcn", "cell": {"a": 19.088, "b": 10.248, "c": 12.565}, "sites": [["Ba", "4c", 0, 0.1194, 0.25], ["Ba", "8d", 0.2275, 0.2105, 0.6114], ["Ho", "8d", 0.0733, 0.372, 0.8869], ["P", "8d", 0.1023, 0.4949, 0.1396], ["P", "8d", 0.131, 0.0621, 0.9515], ["S", "8d", 0.0157, 0.3869, 0.0988], ["S", "8d", 0.0315, 0.1194, 0.9145], ["S", "8d", 0.0691, 0.3194, 0.6691], ["S", "8d", 0.1469, 0.0697, 0.113], ["S", "8d", 0.1502, 0.1173, 0.3942], ["S", "8d", 0.1522, 0.4328, 0.2698], ["S", "8d", 0.1677, 0.494, 0.5137], ["S", "8d", 0.1921, 0.2078, 0.8853]]}}, "measured": ["The calculation began from the structure of COD 4000673 (Klawitter et al., Chemistry of Materials, 2005, doi:10.1021/cm051860n)."], "notes_on_the_results": {"notes": ["Relaxed Ba₃Ho₂P₄S₁₆: space group Pbcn, 100 atoms in the primitive cell, 27.19 Å³ per atom, 3.37 g/cm³", "Neighbours: Ba1 has 8 S at 3.34 to 3.57 Å [distorted BaS₈ cube]. Ba2 has 9 S at 3.25 to 3.81 Å. Ho has 8 S at 2.77 to 3.07 Å. P1 and P2 have 4 S at 2.02 to 2.10 Å. S1 and S3 have 1 P at 2.07 to 2.08 Å, 2 Ho at 2.85 to 3.07 Å and 1 Ba at 3.52 to 3.57 Å. S2 and S6 have 1 P at 2.02 to 2.07 Å, 1 Ho at 2.77 to 2.95 Å and 1 Ba at 3.34 to 3.67 Å. S4 has 1 P at 2.08 Å and 3 Ba (1 at 3.33, 1 at 3.41 and 1 at 3.51 Å). S5 has 1 P at 2.03 Å and 2 Ba at 3.25 and 3.45 Å. S7 has 1 P at 2.05 Å, 1 Ho at 2.82 Å and 2 Ba at 3.28 and 3.46 Å. S8 has 1 P at 2.10 Å, 1 Ho at 2.86 Å and 2 Ba at 3.33 and 3.81 Å. The shortest Ba–P distance is 3.96 Å.", "Formation energy: −1.134 eV per atom, from bcc Ba (space group Im-3m), hcp Ho (space group P6_3/mmc), black P (space group Cmce; measured enthalpies usually start from red P or else from white P, which lies higher) and orthorhombic S₈ (space group Fddd).", "Magnetism: no moments survive from a start with parallel spins. Ho's 4f moment is left out, since its 4f electrons are held in the core.", "Band gap (revPBE): 2.49 eV, direct, at a point near k = (0, 0, 0.11). The conduction bands are as low at a point near k = (0.08, 0.33, 0.22), to within 0.01 eV. Here k is in the reciprocal axes of the conventional cell."]}, "run_times": {"this_calculation": ["The learned potential PET-OMat, first guess at the structure, which DFT may not use (100 atoms): 23 s on 4 vCPUs (AMD EPYC).", "Our DFT code, revPBE single point, 2 runs (100 atoms): 60 s (4 k-points, spin-polarised) and 4.9 min (18 k-points) on 16 vCPUs.", "Our DFT code, revPBE relaxation (100 atoms, 4 k-points, 9 steps): 4.0 min on 16 vCPUs (AMD EPYC).", "Our DFT code, revPBE single point with band energies, 3 runs (100 atoms, 4 k-points): from 3.5 min (bands at 20 k-points) to 7.7 min (bands at 25 k-points) on 16 vCPUs, summing to 19 min.", "Together these used 7.6 vCPU-hours."]}}